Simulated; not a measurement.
{"formula": "Mg16Al12Ge", "space_group": "Cm", "property": "Bader charges", "method": {"name": "r²SCAN, with Bader's analysis of the density", "program": "our DFT code", "known_error": "In our tests on over 100 crystals, our DFT code's and VASP's mean charges of an element differed by 0.01 e in the median, and by about 0.3 e at most, in perchlorates, where our DFT code's match a calculation with all the electrons."}, "notes": ["Sites are numbered by element in the order of the structure's list, and are given only where an element's atoms differ by 0.05 e or more.", "A Bader charge is not an oxidation state: in a salt it's usually smaller, and in an alloy it also counts how the atoms share the space.", "Our own script averages the atoms' charges, and gives any maximum of the density on a bond between two like atoms of a non-metal or metalloid to those atoms.", "Electrons between the atoms, as in an electride, count as an atom's unless the density has a maximum there."], "values": {"mean_charges_e": {"Mg": 1.39, "Al": -1.67, "Ge": -2.16}, "charges_of_unlike_sites_e": {"Mg1": 1.43, "Mg2": 1.51, "Mg3": 1.35, "Mg4": 1.36, "Mg5": 1.35, "Mg6": 1.41, "Mg7": 1.4, "Mg8": 1.41, "Mg9": 1.39, "Mg10": 1.32, "Al1": -1.87, "Al2": -0.99, "Al3": -1.83, "Al4": -1.92, "Al5": -1.36, "Al6": -1.7, "Al7": -1.81}, "mean_basin_volumes_Å3": {"Mg": 8.1, "Al": 33.5, "Ge": 35.7}}, "structure": {"cell": {"a": 10.422, "b": 14.558, "c": 9.025, "beta": 123.9}, "sites": [["Mg", "2a", 0, 0, 0], ["Mg", "2a", 0.0036, 0, 0.3482], ["Mg", "2a", 0.3144, 0, 0.0554], ["Mg", "2a", 0.358, 0, 0.6756], ["Mg", "4b", 0.0187, 0.3111, 0.6625], ["Mg", "4b", 0.0438, 0.3664, 0.3529], ["Mg", "4b", 0.2025, 0.2023, 0.0266], ["Mg", "4b", 0.3309, 0.3228, 0.357], ["Mg", "4b", 0.3492, 0.3399, 0.7473], ["Mg", "4b", 0.4475, 0.1536, 0.9481], ["Al", "2a", 0.6416, 0, 0.1791], ["Al", "2a", 0.8248, 0, 0.5347], ["Al", "4b", 0.0981, 0.0936, 0.7128], ["Al", "4b", 0.1846, 0.1866, 0.528], ["Al", "4b", 0.2337, 0.4062, 0.9922], ["Al", "4b", 0.2672, 0.0922, 0.3321], ["Al", "4b", 0.4986, 0.3132, 0.1604], ["Ge", "2a", 0.6601, 0, 0.6853]], "relaxed_in": "r²SCAN", "starting_structure": "a calculated one from the Alexandria database"}, "ground_state": {"method": "r²SCAN", "program": "our DFT code", "energy_above_hull_meV_per_atom": 40, "magnetic_order": "none"}, "run_times": {"this_property": ["Our DFT code, r²SCAN single point with Bader charges (29 atoms, 180 k-points): 73 s on 16 vCPUs (Intel Xeon)."]}}